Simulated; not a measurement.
{"step": "HCOOH* → HCO* + OH*", "covered_by": "PhEt*, 2 in the cell, or 1.3 a nm²", "abbreviations": {"PhEt": "ethylbenzene, C8H10"}, "face": "Ru(0001)", "about": "Part of a network of reactions for the thermal atomic layer deposition of Ru on itself. The slab was cut from the crystal at rev-vdW-DF2's lattice (a = 2.711, c = 4.276 Å), and is 6.4 Å thick, with its lowest 50% of atoms held. In rev-vdW-DF2's tests of this slab with Cl, CO and an adatom, a finer k-mesh than the energies' moved an energy of adsorption by up to 0.01 eV (0.5%), a wider cell (where the site was the same) by 0.01 eV (0.6%), and more held layers by 0.07 eV (3.3%), where the percentages are of those energies' mean size.", "method": "Plane-wave PAW DFT in our DFT code. rev-vdW-DF2 made the structures and vibrations, from starts that learned potentials proposed, and r²SCAN+rVV10, optB88-vdW and RPBE are single points on those structures. optB88-vdW is close kin to rev-vdW-DF2, so their agreement shows little. RPBE has no dispersion, so it binds large fragments too weakly, to the slab and to each other. A star marks what is adsorbed. Energies are electronic, with no zero-point energy unless they say so. PET-MAD ran with D3 dispersion. The slab is Ru100, with its lowest 50 atoms held, in a cell of 1.59 nm² by 25 Å, with a dipole correction. Its k-mesh is 2×2 shifted for structures and 3×3 shifted for energies, which are extrapolated from a Gaussian smearing of 0.2 eV. Each energy had a search for lower electronic states. rev-vdW-DF2's also tested for a magnet, and the other methods have spin only where it found one. In a bond or a structure the slab's atoms are marked (s) and the layer's (l), and z is from the slab's highest atom under the layer alone. Atoms count as bonded within 1.22 times the sum of their covalent radii plus 0.1 Å, and hollows of different stacking aren't told apart. Wavenumbers are with the slab held still, so by the reduced mass the stretch of a bond to one of its atoms is too low, by up to about half where that atom is much the lighter. The layer is held still too, so the stretch of a heavy atom's bond to one of its light atoms can be several times too low. The layer's copies are spectators, and whatever the equation names is added to them. Every structure has that same count, which stay whole on the slab but are arranged anew, and its energy is taken against the layer alone, as its own search arranged it, which needn't be the lowest way. What is added can squeeze the spectators into the rest of a small cell, which can cost more than on a wide face at this coverage. Only a metal atom that is added, bare or in a complex, may bond to spectators, and not if one of its ligands is their like. Any other bond to one counts as another species, and so as another step. Whether such a layer would form, or last at a process's temperature, isn't tested here. Each reactant and product is at its lowest found, in a cell of its own with the whole layer.", "the_layer_alone_in_rev-vdW-DF2": {"copies_by_their_bonds": {"C to 1 Ru (×5)": 2}}, "search": "The learned potential PET-MAD began 18 scans and 40 guesses with the bonds half made, tried tops in 64 further arrangements of the spectators, and refined the lowest. DFT tried 3 of its lowest paths, and a lower one may exist. Moves between sites, of the spectators too, are taken to be faster than the step.", "known_errors": ["Against 15 barriers of small molecules on Ru, Rh, Ir and NiAl, derived from measurements (three are those of functionals that match molecular beams, one of them RPBE), the mean absolute error was 0.41 eV (46% of the mean size) in rev-vdW-DF2, 0.50 (55%) in r²SCAN+rVV10, 0.35 (39%) in optB88-vdW and 0.16 (18%) in RPBE. On average rev-vdW-DF2 put the 7 from the gas 0.56 eV (77%) too low, the 5 splittings on the surface 0.29 eV (31%) too low and the 3 recombinations 0.28 eV (22%) too high. In rev-vdW-DF2, 29 differences between them of over 0.2 eV (0.87 on average) were 58% off, and 86% had the right sign. So rev-vdW-DF2 missed our pass mark (0.2 eV and 25%, with differences under 50% off and 85% right in sign). RPBE met it. Trends between faces are barely tested. No measured case had a halogen, a precursor or a large ligand, or was on Mo or a silicide.", "That check is of clean faces. Among spectators only two values were checked, water's binding among O on Ru and CO's barrier to burning among O on Rh (with 0.44 of a layer, against the measured 0.5), and the mean absolute error was 0.18 eV (20% of the mean size) in rev-vdW-DF2, 0.33 (37%) in r²SCAN+rVV10, 0.18 (21%) in optB88-vdW and 0.27 (30%) in RPBE. These are too few for a pass.", "A lower arrangement may exist. A fragment that is no step's reactant has seldom had such a start.", "Of 161 random states and tops on covered faces, a search twice as long from another seed found one lower by over 0.1 eV for 29 (18%), by 1.12 eV at most, and only a higher one for 25. It found one for 1 of the 2 that had none.", "In 14 random cases with no spin in the narrower cells, VASP's r²SCAN+rVV10 gave the saddles' heights over their two ends within 0.008 eV of this program's on average (1.0% of their mean size), and 0.04 eV at worst."], "outcome": "The top is a saddle that was converged on DFT's forces, with a negative curvature along its mode. DFT relaxations from its two sides gave the structures before and after it. Those could stop at 0.05 eV/Å, so either may be a shelf and no true minimum.", "top_above_the_reactants_eV": {"covered": {"rev-vdW-DF2": 0.18, "r²SCAN+rVV10": 0.13, "optB88-vdW": 0.17, "RPBE": 0.5, "range": "0.37 eV, 151% of their mean size (0.05 eV without RPBE)"}, "clean": {"rev-vdW-DF2": 0.26, "r²SCAN+rVV10": 0.23, "optB88-vdW": 0.25, "RPBE": 0.57}}, "top_above_the_free_molecule_eV": {"covered": {"rev-vdW-DF2": -0.55, "r²SCAN+rVV10": -0.76, "optB88-vdW": -0.61, "RPBE": 0.47, "range": "1.23 eV, 206% of their mean size (0.21 eV without RPBE)", "signs": "differ, but only by RPBE's"}, "clean": {"rev-vdW-DF2": -0.58, "r²SCAN+rVV10": -0.79, "optB88-vdW": -0.61, "RPBE": 0.38}}, "top_above_the_products_eV": {"covered": {"rev-vdW-DF2": 0.84, "r²SCAN+rVV10": 0.94, "optB88-vdW": 0.84, "RPBE": 0.76, "range": "0.18 eV, 21% of their mean size (0.10 eV without RPBE)"}}, "reaction_energy_eV": {"covered": {"rev-vdW-DF2": -0.67, "r²SCAN+rVV10": -0.8, "optB88-vdW": -0.67, "RPBE": -0.26, "range": "0.54 eV, 90% of their mean size (0.13 eV without RPBE)", "signs": "agree"}}, "rise_of_the_top_from_the_clean_face_eV": {"rev-vdW-DF2": 0.02, "r²SCAN+rVV10": 0.03, "optB88-vdW": 0.0, "RPBE": 0.09, "range": "0.09 eV, of values near zero (0.03 eV without RPBE)", "signs": "too near zero to tell"}, "rates": {"about": "By transition-state theory, at kT/h over the highest in free energy of the top and the two sides, with no tunnelling, diffusion or count of equivalent paths. Where two fragments meet, a constant is per site, and is to be multiplied by both coverages. The adsorbate's atoms vibrate harmonically on a rigid slab, with imaginary modes and those under 50 cm⁻¹ raised to that, which understates the entropy of what is loosely bound. They leave out the layer's own vibrations and the entropy of its arrangements.", "°C": [200, 300, 400], "forward": {"rev-vdW-DF2_zero_point_change_to_the_top_eV": -0.05, "rev-vdW-DF2_prefactor_over_the_top_at_300_°C_per_s": "6.7e+11", "log10_rate_constant_per_s": {"rev-vdW-DF2": [10.4, 10.7, 10.9], "r²SCAN+rVV10": [10.8, 11.0, 11.2], "optB88-vdW": [10.4, 10.7, 10.9], "RPBE": [6.9, 7.8, 8.5], "range": [3.9, 3.2, 2.7], "range_without_RPBE": [0.4, 0.3, 0.3]}}, "backward": {"rev-vdW-DF2_zero_point_change_to_the_top_eV": 0.02, "rev-vdW-DF2_prefactor_over_the_top_at_300_°C_per_s": "2.4e+12", "log10_rate_constant_per_s": {"rev-vdW-DF2": [3.2, 4.8, 5.9], "r²SCAN+rVV10": [2.2, 4.0, 5.2], "optB88-vdW": [3.2, 4.8, 5.9], "RPBE": [4.2, 5.6, 6.6], "range": [2.0, 1.6, 1.4], "range_without_RPBE": [1.0, 0.8, 0.7]}}, "from_the_gas": {"about": "Of an ideal gas that is trapped at every collision, and then either leaves or takes this step, on 15 sites a nm². It assumes a free way to where the path begins, which may be a ready hole in the layer, so the real chance may be orders of magnitude lower.", "collisions_per_site_and_s_at_10_Pa": [12000.0, 11000.0, 10000.0], "log10_chance_per_collision_if_the_way_in_is_free": {"rev-vdW-DF2": [0.0, -0.1, -0.4], "r²SCAN+rVV10": [0.0, 0.0, 0.0], "optB88-vdW": [0.0, 0.0, -0.2], "RPBE": [-9.5, -8.6, -7.9], "range": [9.5, 8.6, 7.9], "range_without_RPBE": [0.0, 0.1, 0.4]}}}, "in_rev-vdW-DF2": {"apart": {"HCOOH*": "O to 1 Ru", "HCO*": "C to 1 Ru; O to 1 Ru", "OH*": "O to 2 Ru"}, "along_the_path": {"before": {"eV_against_the_top_on_the_structures_mesh": -0.15, "parting_C2–O4_Å": 1.51, "bonded": "O to 1 Ru (×2); C to 1 Ru"}, "top": {"eV_against_the_top_on_the_structures_mesh": 0.0, "parting_C2–O4_Å": 1.93, "bonded": "O to 1 Ru (×2); C to 1 Ru"}, "after": {"eV_against_the_top_on_the_structures_mesh": -0.54, "parting_C2–O4_Å": 3.62, "bonded": "O to 1 Ru; C to 1 Ru; O to 2 Ru"}}, "at_the_top": {"bonds_to_the_slab_Å": {"O1–Ru(s)": [2.1], "C2–Ru(s)": [2.09], "O4–Ru(s)": [2.1]}, "own_bonds_Å": {"O1–C2": 1.29, "C2–H3": 1.11, "O4–H5": 0.98}, "bader_charge_e": -0.81, "bader_charges_e": {"O1": -1.08, "C2": 0.68, "H3": 0.04, "O4": -0.96, "H5": 0.51}, "work_function_eV": {"the_layer_alone": 3.92, "with_it": 3.91}, "wavenumbers_cm-1": "285i 130 144 210 368 384 408 498 670 739 925 1177 1251 2870 3558", "to_the_nearest_spectators_Å": ["O1–H(l) 2.26", "O4–H(l) 3.24"], "structure_Å": "O1 0.00 0.00 1.97; C2 -0.27 1.26 1.89; H3 -0.63 1.74 2.82; O4 1.51 1.98 2.03; H5 1.39 2.92 2.27; Ru(s) 0.39 -0.40 -0.06; Ru(s) -0.92 1.94 0.02; Ru(s) 1.76 1.99 -0.05; H(l) -1.16 -1.87 2.49; H(l) 3.60 -0.46 2.48"}}, "notes": ["Some of the clean face's values are from a cell of another width."], "doubts": ["The barrier to getting through the layer from the gas has no estimate here, and may be what limits this step.", "Some of these results are doubtful; see the notes after them."], "notes_on_the_results": {"doubts": ["In rev-vdW-DF2 1 of 4 starts of HCO* didn't stay as they were. The lowest of those became CO* + H*, 0.97 eV below the given state, which may be short-lived."]}, "run_times": ["a search for a fragment's layers with the learned potential PET-MAD (208 atoms): 3,954 s on 16 vCPUs (AMD EPYC).", "anneals by molecular dynamics, and relaxations with a learned potential, and not DFT (136 atoms): 114 s on one shared H100.", "relaxations with a learned potential, and not DFT (136 atoms): 2 s on one shared H100.", "rev-vdW-DF2 relaxation of a slab in our DFT code, 4 runs (136 atoms): 252 to 344 s each on 16 vCPUs (AMD EPYC).", "rev-vdW-DF2 single point on a slab in our DFT code, with a search for lower electronic states, 3 runs (136 to 141 atoms): 80 to 973 s each on 16 vCPUs (AMD EPYC).", "a search for a fragment's poses with the learned potential PET-MAD (105 atoms): 618 s on 16 vCPUs (AMD EPYC).", "a search for a step's saddles with the learned potential PET-MAD, 2 runs (105 to 141 atoms): 1,603 to 2,565 s each on 16 vCPUs (AMD EPYC).", "a search for a fragment's poses among spectators with the learned potential PET-MAD (141 atoms): 639 s on 16 vCPUs (AMD EPYC).", "rev-vdW-DF2 search for a saddle and its ends in our DFT code, with the learned potential PET-MAD choosing the steps (141 atoms): 1,524 s on 16 vCPUs (AMD EPYC).", "r²SCAN+rVV10 single point on a slab in our DFT code, with a search for lower electronic states, 2 runs (136 to 141 atoms): 413 to 437 s each on 16 vCPUs (AMD EPYC).", "optB88-vdW single point on a slab in our DFT code, with a search for lower electronic states, 2 runs (136 to 141 atoms): 120 to 185 s each on 16 vCPUs (AMD EPYC).", "RPBE single point on a slab in our DFT code, with a search for lower electronic states, 2 runs (136 to 141 atoms): 109 to 140 s each on 16 vCPUs (AMD EPYC, Intel Xeon).", "rev-vdW-DF2 force constants of an adsorbate by finite differences in our DFT code (141 atoms): 2,220 s on 16 vCPUs (Intel Xeon)."]}